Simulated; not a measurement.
{"material": "amorphous HfMgO₃ on 4H-SiC", "family": "amorphous insulators on GaN and silicon carbide", "design": {"channel": "4H-SiC", "host": "Hf", "guest": "Mg", "share": 0.5, "nitrogen": 0}, "what": "one periodic stack of amorphous HfMgO₃ and 4H-SiC(0001), with two interfaces", "formula": "Hf21Mg21C120H24O75Si120", "method": "Quenched from the melt with the learned potential PET-MAD, and partly relaxed in r²SCAN with the channel's inner planes held. The barriers use this stack's line-up, HSE06 edges for the channel, and dielectric-dependent PBE0 edges for the vibrating glass. The channel is two mirrored halves, whose backs are capped with hydrogen and face each other across a gap.", "check_against_measurements": {"summary": "Barriers for holes were compared with 18 photoemission values from three groups, mostly of simple oxides on GaN. A change of insulator within one group's values was 0.63 eV off, against 1.03 eV for predicting no change, but among the metal oxides alone it was hardly better than predicting no change. Barriers for electrons failed the same check (1.6 eV off, no better than no change), and oxynitrides, the interface's own dipole and the other properties are unchecked.", "properties": {"barrier for holes": {"bar": "missed, with an error in a change of 0.63 eV, where 0.5 was allowed and predicting no change gives 1.03", "least_change_taken_as_resolved": "0.65 eV"}}, "failed": {"barrier for electrons": "an error in a change of 1.63 eV, against a bar of 0.50 and 1.60 for predicting no change"}}, "known_limit": "Against 12 measured cases on GaN and SiC, ten of this method's conduction edges were within about 0.8 eV, as often high as low. MgO's was about 3 eV too low, and that of an oxide of Al and Ti 1.5 eV too high. So a change in the barrier for electrons between insulators was no better than predicting none.", "caveats": ["By our own rule, a cell is partly crystallised if its cations' strongest Bragg peak is over half a perfect crystal's. Glassy ones have 0.15 to 0.4 of it, and some lie between.", "The hybrid's gaps of these glasses can miss those of real films by about 2 eV either way. Silica's is 9.9 eV against a measured 8.9 (Afanas'ev and Stesmans, 2000), and MgO's barriers on GaN are 2.3 eV for holes and 0.1 for electrons, against a measured 1.2 and 2.8 (Supardan and colleagues, 2019)."], "against_photoemission": "This very pair wasn't compared. In the check's Al₂Hf₂O₇ on 4H-SiC, the insulator's conduction edge over the channel's valence edge is 0.24 eV below one group's measured value, and the barrier for holes is 1.01 eV above one group's measured value. In the check's HfO₂ on 4H-SiC, the insulator's conduction edge over the channel's valence edge is 0.23 eV above one group's measured value, and the barrier for holes is 0.57 eV above one group's measured value. This design may miss by another amount.", "quench_ps": 13.8, "partly_crystallised": false, "strongest_bragg_peak_of_the_cations": 0.269, "barriers_ev": {"electrons": 0.429, "holes": 2.601}, "r2scan_gap_at_one_k_point_ev": 2.832, "largest_force_left_ev_angstrom": 0.137, "structure_from_learned_potential": {"lattice_angstrom": [[9.228, 5.328, 0.0], [-9.228, 5.328, 0.0], [0.0, 0.0, 44.615]], "sites_fractional": [["Si", 0.0035, 0.4994, 0.6162], ["Si", 0.1715, 0.8337, 0.6152], ["Si", 0.0052, 0.0038, 0.6144], ["Si", 0.1697, 0.3335, 0.6135], ["Si", 0.3345, 0.666, 0.6126], ["Si", 0.3359, 0.1672, 0.6141], ["Si", 0.5069, 0.503, 0.6133], ["Si", 0.6712, 0.8334, 0.6132], ["Si", 0.5042, 0.0028, 0.6133], ["Si", 0.6715, 0.334, 0.6153], ["Si", 0.8388, 0.6683, 0.6138], ["Si", 0.8358, 0.1677, 0.6153], ["C", 0.1678, 0.6657, 0.6002], ["C", 0.3369, 0.0009, 0.6001], ["C", 0.1705, 0.1686, 0.5995], ["C", 0.3369, 0.5004, 0.5999], ["C", 0.5027, 0.8341, 0.6002], ["C", 0.5043, 0.3343, 0.6008], ["C", 0.6717, 0.6684, 0.5992], ["C", 0.8363, 0.0017, 0.6005], ["C", 0.6705, 0.1677, 0.6002], ["C", 0.8376, 0.5002, 0.6009], ["C", 0.0053, 0.8361, 0.6008], ["C", 0.0019, 0.333, 0.6008], ["Si", 0.1661, 0.6662, 0.558], ["Si", 0.3337, 0.0, 0.5579], ["Si", 0.1672, 0.1669, 0.5576], ["Si", 0.3337, 0.4998, 0.5576], ["Si", 0.5003, 0.8336, 0.5576], ["Si", 0.5009, 0.3334, 0.5581], ["Si", 0.6676, 0.667, 0.5574], ["Si", 0.8339, 0.0006, 0.558], ["Si", 0.6674, 0.167, 0.5579], ["Si", 0.8342, 0.4998, 0.5583], ["Si", 0.001, 0.8339, 0.5582], ["Si", 0.9998, 0.3332, 0.5582], ["C", 0.1667, 0.5, 0.5438], ["C", 0.3333, 0.8333, 0.5438], ["C", 0.1667, 1.0, 0.5438], ["C", 0.3333, 0.3333, 0.5438], ["C", 0.5, 0.6667, 0.5438], ["C", 0.5, 0.1667, 0.5438], ["C", 0.6667, 0.5, 0.5438], ["C", 0.8333, 0.8333, 0.5438], ["C", 0.6667, 1.0, 0.5438], ["C", 0.8333, 0.3333, 0.5438], ["C", 0.0, 0.6667, 0.5438], ["C", 0.0, 0.1667, 0.5438], ["Si", 0.1667, 0.5, 0.5014], ["Si", 0.3333, 0.8333, 0.5014], ["Si", 0.1667, 1.0, 0.5014], ["Si", 0.3333, 0.3333, 0.5014], ["Si", 0.5, 0.6667, 0.5014], ["Si", 0.5, 0.1667, 0.5014], ["Si", 0.6667, 0.5, 0.5014], ["Si", 0.8333, 0.8333, 0.5014], ["Si", 0.6667, 1.0, 0.5014], ["Si", 0.8333, 0.3333, 0.5014], ["Si", 0.0, 0.6667, 0.5014], ["Si", 0.0, 0.1667, 0.5014], ["C", 0.1667, 0.6667, 0.4872], ["C", 0.3333, 0.0, 0.4872], ["C", 0.1667, 0.1667, 0.4872], ["C", 0.3333, 0.5, 0.4872], ["C", 0.5, 0.8333, 0.4872], ["C", 0.5, 0.3333, 0.4872], ["C", 0.6667, 0.6667, 0.4872], ["C", 0.8333, 0.0, 0.4872], ["C", 0.6667, 0.1667, 0.4872], ["C", 0.8333, 0.5, 0.4872], ["C", 0.0, 0.8333, 0.4872], ["C", 0.0, 0.3333, 0.4872], ["Si", 0.1667, 0.6667, 0.4449], ["Si", 0.3333, 0.0, 0.4449], ["Si", 0.1667, 0.1667, 0.4449], ["Si", 0.3333, 0.5, 0.4449], ["Si", 0.5, 0.8333, 0.4449], ["Si", 0.5, 0.3333, 0.4449], ["Si", 0.6667, 0.6667, 0.4449], ["Si", 0.8333, 0.0, 0.4449], ["Si", 0.6667, 0.1667, 0.4449], ["Si", 0.8333, 0.5, 0.4449], ["Si", 0.0, 0.8333, 0.4449], ["Si", 0.0, 0.3333, 0.4449], ["C", 1.0, 0.5, 0.4309], ["C", 0.1667, 0.8333, 0.4309], ["C", 0.0, 0.0, 0.4309], ["C", 0.1667, 0.3333, 0.4309], ["C", 0.3333, 0.6667, 0.4309], ["C", 0.3333, 0.1667, 0.4309], ["C", 0.5, 0.5, 0.4309], ["C", 0.6667, 0.8333, 0.4309], ["C", 0.5, 1.0, 0.4309], ["C", 0.6667, 0.3333, 0.4309], ["C", 0.8333, 0.6667, 0.4309], ["C", 0.8333, 0.1667, 0.4309], ["Si", 1.0, 0.5, 0.3885], ["Si", 0.1667, 0.8333, 0.3885], ["Si", 0.0, 0.0, 0.3885], ["Si", 0.1667, 0.3333, 0.3885], ["Si", 0.3333, 0.6667, 0.3885], ["Si", 0.3333, 0.1667, 0.3885], ["Si", 0.5, 0.5, 0.3885], ["Si", 0.6667, 0.8333, 0.3885], ["Si", 0.5, 1.0, 0.3885], ["Si", 0.6667, 0.3333, 0.3885], ["Si", 0.8333, 0.6667, 0.3885], ["Si", 0.8333, 0.1667, 0.3885], ["C", 0.1667, 0.6667, 0.3744], ["C", 0.3333, 0.0, 0.3744], ["C", 0.1667, 0.1667, 0.3744], ["C", 0.3333, 0.5, 0.3744], ["C", 0.5, 0.8333, 0.3744], ["C", 0.5, 0.3333, 0.3744], ["C", 0.6667, 0.6667, 0.3744], ["C", 0.8333, 0.0, 0.3744], ["C", 0.6667, 0.1667, 0.3744], ["C", 0.8333, 0.5, 0.3744], ["C", 0.0, 0.8333, 0.3744], ["C", 0.0, 0.3333, 0.3744], ["H", 0.1667, 0.6667, 0.3504], ["H", 0.3333, 0.0, 0.3504], ["H", 0.1667, 0.1667, 0.3504], ["H", 0.3333, 0.5, 0.3504], ["H", 0.5, 0.8333, 0.3504], ["H", 0.5, 0.3333, 0.3504], ["H", 0.6667, 0.6667, 0.3504], ["H", 0.8333, 0.0, 0.3504], ["H", 0.6667, 0.1667, 0.3504], ["H", 0.8333, 0.5, 0.3504], ["H", 0.0, 0.8333, 0.3504], ["H", 0.0, 0.3333, 0.3504], ["Si", 0.9977, 0.5004, 0.0017], ["Si", 0.1601, 0.8354, 0.9996], ["Si", 0.9959, 0.004, 0.001], ["Si", 0.1621, 0.3362, 0.0016], ["Si", 0.3319, 0.6748, 0.9976], ["Si", 0.3273, 0.174, 0.0011], ["Si", 0.4979, 0.5039, 0.9994], ["Si", 0.6646, 0.8368, 0.9979], ["Si", 0.4963, 0.0028, 0.9992], ["Si", 0.6642, 0.3363, 0.9993], ["Si", 0.8318, 0.6679, 0.9997], ["Si", 0.8312, 0.1681, 0.0008], ["C", 0.1644, 0.6701, 0.0135], ["C", 0.3285, 0.0035, 0.0131], ["C", 0.1628, 0.171, 0.0153], ["C", 0.3313, 0.5053, 0.0127], ["C", 0.4977, 0.8367, 0.0131], ["C", 0.4981, 0.3372, 0.0141], ["C", 0.6648, 0.6686, 0.013], ["C", 0.8293, 0.0017, 0.0146], ["C", 0.6636, 0.169, 0.0133], ["C", 0.831, 0.5009, 0.0141], ["C", 0.9961, 0.8352, 0.0141], ["C", 0.9972, 0.3351, 0.0151], ["Si", 0.1668, 0.6677, 0.0562], ["Si", 0.3324, 0.0003, 0.0561], ["Si", 0.166, 0.1674, 0.0571], ["Si", 0.3335, 0.5016, 0.056], ["Si", 0.4997, 0.8339, 0.0557], ["Si", 0.5, 0.3343, 0.0564], ["Si", 0.6664, 0.6671, 0.0559], ["Si", 0.8321, 0.9998, 0.0564], ["Si", 0.6658, 0.1667, 0.0561], ["Si", 0.8327, 0.5, 0.0565], ["Si", 0.9992, 0.8333, 0.0564], ["Si", 0.9995, 0.3334, 0.0571], ["C", 0.1667, 0.5, 0.0704], ["C", 0.3333, 0.8333, 0.0704], ["C", 0.1667, 1.0, 0.0704], ["C", 0.3333, 0.3333, 0.0704], ["C", 0.5, 0.6667, 0.0704], ["C", 0.5, 0.1667, 0.0704], ["C", 0.6667, 0.5, 0.0704], ["C", 0.8333, 0.8333, 0.0704], ["C", 0.6667, 1.0, 0.0704], ["C", 0.8333, 0.3333, 0.0704], ["C", 0.0, 0.6667, 0.0704], ["C", 0.0, 0.1667, 0.0704], ["Si", 0.1667, 0.5, 0.1129], ["Si", 0.3333, 0.8333, 0.1129], ["Si", 0.1667, 1.0, 0.1129], ["Si", 0.3333, 0.3333, 0.1129], ["Si", 0.5, 0.6667, 0.1129], ["Si", 0.5, 0.1667, 0.1129], ["Si", 0.6667, 0.5, 0.1129], ["Si", 0.8333, 0.8333, 0.1129], ["Si", 0.6667, 1.0, 0.1129], ["Si", 0.8333, 0.3333, 0.1129], ["Si", 0.0, 0.6667, 0.1129], ["Si", 0.0, 0.1667, 0.1129], ["C", 0.1667, 0.6667, 0.127], ["C", 0.3333, 0.0, 0.127], ["C", 0.1667, 0.1667, 0.127], ["C", 0.3333, 0.5, 0.127], ["C", 0.5, 0.8333, 0.127], ["C", 0.5, 0.3333, 0.127], ["C", 0.6667, 0.6667, 0.127], ["C", 0.8333, 0.0, 0.127], ["C", 0.6667, 0.1667, 0.127], ["C", 0.8333, 0.5, 0.127], ["C", 0.0, 0.8333, 0.127], ["C", 0.0, 0.3333, 0.127], ["Si", 0.1667, 0.6667, 0.1693], ["Si", 0.3333, 0.0, 0.1693], ["Si", 0.1667, 0.1667, 0.1693], ["Si", 0.3333, 0.5, 0.1693], ["Si", 0.5, 0.8333, 0.1693], ["Si", 0.5, 0.3333, 0.1693], ["Si", 0.6667, 0.6667, 0.1693], ["Si", 0.8333, 0.0, 0.1693], ["Si", 0.6667, 0.1667, 0.1693], ["Si", 0.8333, 0.5, 0.1693], ["Si", 0.0, 0.8333, 0.1693], ["Si", 0.0, 0.3333, 0.1693], ["C", 1.0, 0.5, 0.1833], ["C", 0.1667, 0.8333, 0.1833], ["C", 0.0, 0.0, 0.1833], ["C", 0.1667, 0.3333, 0.1833], ["C", 0.3333, 0.6667, 0.1833], ["C", 0.3333, 0.1667, 0.1833], ["C", 0.5, 0.5, 0.1833], ["C", 0.6667, 0.8333, 0.1833], ["C", 0.5, 1.0, 0.1833], ["C", 0.6667, 0.3333, 0.1833], ["C", 0.8333, 0.6667, 0.1833], ["C", 0.8333, 0.1667, 0.1833], ["Si", 1.0, 0.5, 0.2257], ["Si", 0.1667, 0.8333, 0.2257], ["Si", 0.0, 0.0, 0.2257], ["Si", 0.1667, 0.3333, 0.2257], ["Si", 0.3333, 0.6667, 0.2257], ["Si", 0.3333, 0.1667, 0.2257], ["Si", 0.5, 0.5, 0.2257], ["Si", 0.6667, 0.8333, 0.2257], ["Si", 0.5, 1.0, 0.2257], ["Si", 0.6667, 0.3333, 0.2257], ["Si", 0.8333, 0.6667, 0.2257], ["Si", 0.8333, 0.1667, 0.2257], ["C", 0.1667, 0.6667, 0.2399], ["C", 0.3333, 0.0, 0.2399], ["C", 0.1667, 0.1667, 0.2399], ["C", 0.3333, 0.5, 0.2399], ["C", 0.5, 0.8333, 0.2399], ["C", 0.5, 0.3333, 0.2399], ["C", 0.6667, 0.6667, 0.2399], ["C", 0.8333, 0.0, 0.2399], ["C", 0.6667, 0.1667, 0.2399], ["C", 0.8333, 0.5, 0.2399], ["C", 0.0, 0.8333, 0.2399], ["C", 0.0, 0.3333, 0.2399], ["H", 0.1667, 0.6667, 0.2639], ["H", 0.3333, 0.0, 0.2639], ["H", 0.1667, 0.1667, 0.2639], ["H", 0.3333, 0.5, 0.2639], ["H", 0.5, 0.8333, 0.2639], ["H", 0.5, 0.3333, 0.2639], ["H", 0.6667, 0.6667, 0.2639], ["H", 0.8333, 0.0, 0.2639], ["H", 0.6667, 0.1667, 0.2639], ["H", 0.8333, 0.5, 0.2639], ["H", 0.0, 0.8333, 0.2639], ["H", 0.0, 0.3333, 0.2639], ["O", 0.1448, 0.0291, 0.8634], ["Mg", 0.3341, 0.0005, 0.6768], ["Mg", 0.6794, 0.0919, 0.8861], ["Mg", 0.3086, 0.0583, 0.7876], ["Mg", 0.0153, 0.3461, 0.6814], ["O", 0.5093, 0.0032, 0.6512], ["O", 0.2424, 0.9111, 0.7559], ["O", 0.816, 0.5846, 0.9064], ["O", 0.7868, 0.2895, 0.8628], ["O", 0.5513, 0.5668, 0.8064], ["O", 0.7252, 0.7034, 0.7571], ["Hf", 0.7932, 0.557, 0.7491], ["O", 0.0555, 0.5252, 0.8422], ["O", 0.9892, 0.665, 0.7243], ["Mg", 0.4814, 0.3006, 0.7229], ["Hf", 0.6134, 0.2405, 0.8343], ["Hf", 0.8065, 0.2381, 0.7616], ["O", 0.1784, 0.0053, 0.6993], ["O", 0.478, 0.3376, 0.9128], ["Mg", 0.3498, 0.5235, 0.7302], ["O", 0.3268, 0.2018, 0.7555], ["O", 0.6696, 0.8426, 0.9622], ["O", 0.2994, 0.4212, 0.7699], ["O", 0.3192, 0.1895, 0.9641], ["O", 0.9298, 0.912, 0.9093], ["Hf", 0.6882, 0.6438, 0.6798], ["O", 0.0161, 0.4968, 0.6527], ["O", 0.3299, 0.6938, 0.9611], ["O", 0.9248, 0.7013, 0.789], ["O", 0.1776, 0.5156, 0.706], ["O", 0.3379, 0.6641, 0.6501], ["Mg", 0.1298, 0.9948, 0.9373], ["O", 0.9204, 0.466, 0.7699], ["Hf", 0.1802, 0.4306, 0.8619], ["O", 0.8756, 0.1449, 0.9085], ["O", 0.6703, 0.8322, 0.6503], ["O", 0.8084, 0.8303, 0.7027], ["O", 0.0004, 0.013, 0.9651], ["Mg", 0.8334, 0.9763, 0.9398], ["O", 0.5105, 0.6675, 0.6991], ["Hf", 0.3157, 0.3573, 0.9346], ["O", 0.4985, 0.1256, 0.8687], ["Mg", 0.1614, 0.6655, 0.6765], ["Hf", 0.5182, 0.5077, 0.8489], ["Hf", 0.0691, 0.6416, 0.8032], ["O", 0.0141, 0.1763, 0.6999], ["O", 0.1945, 0.4259, 0.9067], ["O", 0.4457, 0.2268, 0.8131], ["Mg", 0.5297, 0.8001, 0.8654], ["O", 0.9712, 0.2314, 0.7824], ["O", 0.8376, 0.6534, 0.9629], ["Mg", 0.8509, 0.0056, 0.6771], ["Mg", 0.4809, 0.1798, 0.9441], ["O", 0.846, 0.179, 0.9642], ["O", 0.6731, 0.4463, 0.8486], ["Hf", 0.4975, 0.8303, 0.6772], ["O", 0.3268, 0.0285, 0.9174], ["O", 0.8312, 0.2995, 0.7159], ["O", 0.9551, 0.4546, 0.9079], ["O", 0.9281, 0.7091, 0.8512], ["Hf", 0.6822, 0.8476, 0.7369], ["Mg", 0.0129, 0.0927, 0.8864], ["Hf", 0.3551, 0.849, 0.9304], ["Mg", 0.8221, 0.7489, 0.8851], ["O", 0.1559, 0.3394, 0.9638], ["O", 0.3616, 0.5998, 0.842], ["O", 0.9986, 0.9992, 0.7499], ["O", 0.6232, 0.6835, 0.8723], ["O", 0.7218, 0.1905, 0.8039], ["O", 0.6558, 0.3386, 0.9624], ["Mg", 0.3459, 0.4985, 0.6717], ["Mg", 0.3792, 0.6065, 0.7917], ["O", 0.1863, 0.1754, 0.9126], ["O", 0.8334, 0.6668, 0.6501], ["O", 0.325, 0.1573, 0.6505], ["O", 0.724, 0.0229, 0.7591], ["O", 0.1773, 0.3385, 0.6507], ["O", 0.1865, 0.8308, 0.6513], ["Hf", 0.179, 0.1765, 0.6809], ["O", 0.998, 0.4915, 0.964], ["O", 0.6797, 0.9911, 0.8487], ["O", 0.4913, 0.4964, 0.9619], ["O", 0.6732, 0.5029, 0.71], ["Hf", 0.0487, 0.907, 0.829], ["O", 0.3372, 0.8249, 0.701], ["Mg", 0.3468, 0.8135, 0.7461], ["O", 0.1463, 0.8289, 0.9619], ["Hf", 0.9929, 0.6383, 0.9351], ["O", 0.6293, 0.3678, 0.7613], ["O", 0.4847, 0.0105, 0.9623], ["O", 0.8617, 0.9197, 0.8188], ["Hf", 0.9885, 0.3219, 0.9342], ["O", 0.51, 0.8922, 0.9012], ["Hf", 0.8791, 0.5017, 0.8697], ["Mg", 0.4622, 0.3698, 0.7825], ["O", 0.8335, 0.1695, 0.6527], ["O", 0.6662, 0.9853, 0.6997], ["O", 0.1638, 0.7321, 0.9092], ["Hf", 0.138, 0.1933, 0.7672], ["O", 0.4757, 0.7331, 0.7541], ["O", 0.1933, 0.8517, 0.8151], ["O", 0.5154, 0.5172, 0.6499], ["O", 0.1468, 0.0902, 0.8025], ["Hf", 0.8506, 0.1042, 0.8229], ["Mg", 0.6595, 0.5011, 0.9392], ["Hf", 0.3365, 0.1578, 0.8833], ["O", 0.0196, 0.2254, 0.8505], ["Hf", 0.6787, 0.1916, 0.6835], ["O", 0.5005, 0.1508, 0.7024], ["Hf", 0.0756, 0.8829, 0.7329], ["Mg", 0.0703, 0.5393, 0.7386], ["O", 0.0103, 0.024, 0.6506], ["Mg", 0.7564, 0.7268, 0.8], ["O", 0.211, 0.6417, 0.7745], ["O", 0.3237, 0.3467, 0.8619], ["O", 0.3374, 0.3566, 0.7029], ["O", 0.6767, 0.3223, 0.6516]]}, "structure_after_r2scan": {"lattice_angstrom": [[9.228, 5.328, 0.0], [-9.228, 5.328, 0.0], [0.0, 0.0, 44.615]], "sites_fractional": [["Si", 0.0034, 0.4972, 0.616], ["Si", 0.1713, 0.8313, 0.6152], ["Si", 0.0047, 0.0014, 0.6144], ["Si", 0.1694, 0.3311, 0.6134], ["Si", 0.3343, 0.6638, 0.6127], ["Si", 0.3358, 0.1648, 0.6142], ["Si", 0.5061, 0.5006, 0.6134], ["Si", 0.6712, 0.8311, 0.6133], ["Si", 0.5042, 0.0008, 0.6134], ["Si", 0.6711, 0.3319, 0.6154], ["Si", 0.8383, 0.6659, 0.6139], ["Si", 0.8358, 0.1656, 0.6152], ["C", 0.1679, 0.6639, 0.6002], ["C", 0.3369, 0.9991, 0.6003], ["C", 0.1704, 0.1664, 0.5997], ["C", 0.3365, 0.4984, 0.5999], ["C", 0.5028, 0.8323, 0.6003], ["C", 0.5039, 0.3324, 0.6009], ["C", 0.6712, 0.6663, 0.5994], ["C", 0.8361, 0.9998, 0.6006], ["C", 0.6704, 0.1659, 0.6003], ["C", 0.8373, 0.4983, 0.601], ["C", 0.0048, 0.834, 0.6009], ["C", 0.0019, 0.331, 0.6008], ["Si", 0.1662, 0.6659, 0.558], ["Si", 0.3337, 0.9997, 0.5579], ["Si", 0.1672, 0.1665, 0.5577], ["Si", 0.3336, 0.4994, 0.5576], ["Si", 0.5003, 0.8333, 0.5577], ["Si", 0.5008, 0.3331, 0.5582], ["Si", 0.6676, 0.6666, 0.5575], ["Si", 0.8338, 0.0002, 0.558], ["Si", 0.6674, 0.1667, 0.558], ["Si", 0.8341, 0.4995, 0.5584], ["Si", 0.001, 0.8336, 0.5583], ["Si", 0.9998, 0.3327, 0.5582], ["C", 0.1667, 0.5, 0.5438], ["C", 0.3333, 0.8333, 0.5438], ["C", 0.1667, 1.0, 0.5438], ["C", 0.3333, 0.3333, 0.5438], ["C", 0.5, 0.6667, 0.5438], ["C", 0.5, 0.1667, 0.5438], ["C", 0.6667, 0.5, 0.5438], ["C", 0.8333, 0.8333, 0.5438], ["C", 0.6667, 1.0, 0.5438], ["C", 0.8333, 0.3333, 0.5438], ["C", 0.0, 0.6667, 0.5438], ["C", 0.0, 0.1667, 0.5438], ["Si", 0.1667, 0.5, 0.5014], ["Si", 0.3333, 0.8333, 0.5014], ["Si", 0.1667, 1.0, 0.5014], ["Si", 0.3333, 0.3333, 0.5014], ["Si", 0.5, 0.6667, 0.5014], ["Si", 0.5, 0.1667, 0.5014], ["Si", 0.6667, 0.5, 0.5014], ["Si", 0.8333, 0.8333, 0.5014], ["Si", 0.6667, 1.0, 0.5014], ["Si", 0.8333, 0.3333, 0.5014], ["Si", 0.0, 0.6667, 0.5014], ["Si", 0.0, 0.1667, 0.5014], ["C", 0.1667, 0.6667, 0.4872], ["C", 0.3333, 0.0, 0.4872], ["C", 0.1667, 0.1667, 0.4872], ["C", 0.3333, 0.5, 0.4872], ["C", 0.5, 0.8333, 0.4872], ["C", 0.5, 0.3333, 0.4872], ["C", 0.6667, 0.6667, 0.4872], ["C", 0.8333, 0.0, 0.4872], ["C", 0.6667, 0.1667, 0.4872], ["C", 0.8333, 0.5, 0.4872], ["C", 0.0, 0.8333, 0.4872], ["C", 0.0, 0.3333, 0.4872], ["Si", 0.1667, 0.6667, 0.4449], ["Si", 0.3333, 0.0, 0.4449], ["Si", 0.1667, 0.1667, 0.4449], ["Si", 0.3333, 0.5, 0.4449], ["Si", 0.5, 0.8333, 0.4449], ["Si", 0.5, 0.3333, 0.4449], ["Si", 0.6667, 0.6667, 0.4449], ["Si", 0.8333, 0.0, 0.4449], ["Si", 0.6667, 0.1667, 0.4449], ["Si", 0.8333, 0.5, 0.4449], ["Si", 0.0, 0.8333, 0.4449], ["Si", 0.0, 0.3333, 0.4449], ["C", 1.0, 0.5, 0.4309], ["C", 0.1667, 0.8333, 0.4309], ["C", 0.0, 0.0, 0.4309], ["C", 0.1667, 0.3333, 0.4309], ["C", 0.3333, 0.6667, 0.4309], ["C", 0.3333, 0.1667, 0.4309], ["C", 0.5, 0.5, 0.4309], ["C", 0.6667, 0.8333, 0.4309], ["C", 0.5, 1.0, 0.4309], ["C", 0.6667, 0.3333, 0.4309], ["C", 0.8333, 0.6667, 0.4309], ["C", 0.8333, 0.1667, 0.4309], ["Si", 1.0, 0.5, 0.3885], ["Si", 0.1667, 0.8333, 0.3885], ["Si", 0.0, 0.0, 0.3885], ["Si", 0.1667, 0.3333, 0.3885], ["Si", 0.3333, 0.6667, 0.3885], ["Si", 0.3333, 0.1667, 0.3885], ["Si", 0.5, 0.5, 0.3885], ["Si", 0.6667, 0.8333, 0.3885], ["Si", 0.5, 1.0, 0.3885], ["Si", 0.6667, 0.3333, 0.3885], ["Si", 0.8333, 0.6667, 0.3885], ["Si", 0.8333, 0.1667, 0.3885], ["C", 0.1667, 0.6667, 0.3744], ["C", 0.3333, 0.0, 0.3744], ["C", 0.1667, 0.1667, 0.3744], ["C", 0.3333, 0.5, 0.3744], ["C", 0.5, 0.8333, 0.3744], ["C", 0.5, 0.3333, 0.3744], ["C", 0.6667, 0.6667, 0.3744], ["C", 0.8333, 0.0, 0.3744], ["C", 0.6667, 0.1667, 0.3744], ["C", 0.8333, 0.5, 0.3744], ["C", 0.0, 0.8333, 0.3744], ["C", 0.0, 0.3333, 0.3744], ["H", 0.1667, 0.6667, 0.3504], ["H", 0.3333, 0.0, 0.3504], ["H", 0.1667, 0.1667, 0.3504], ["H", 0.3333, 0.5, 0.3504], ["H", 0.5, 0.8333, 0.3504], ["H", 0.5, 0.3333, 0.3504], ["H", 0.6667, 0.6667, 0.3504], ["H", 0.8333, 0.0, 0.3504], ["H", 0.6667, 0.1667, 0.3504], ["H", 0.8333, 0.5, 0.3504], ["H", 0.0, 0.8333, 0.3504], ["H", 0.0, 0.3333, 0.3504], ["Si", 0.997, 0.4979, 0.0017], ["Si", 0.1588, 0.8321, 0.9997], ["Si", 0.9953, 0.0014, 0.001], ["Si", 0.1613, 0.3336, 0.0015], ["Si", 0.3311, 0.672, 0.998], ["Si", 0.3267, 0.1709, 0.0012], ["Si", 0.4964, 0.5011, 0.9994], ["Si", 0.6639, 0.8344, 0.9982], ["Si", 0.4956, 1.0, 0.9993], ["Si", 0.6632, 0.3334, 0.9994], ["Si", 0.8306, 0.6654, 0.9998], ["Si", 0.8304, 0.1659, 0.0008], ["C", 0.1635, 0.6675, 0.0136], ["C", 0.3278, 0.0009, 0.013], ["C", 0.1622, 0.1686, 0.0152], ["C", 0.3304, 0.5029, 0.0128], ["C", 0.4971, 0.8346, 0.0133], ["C", 0.4973, 0.3349, 0.0141], ["C", 0.6637, 0.6662, 0.013], ["C", 0.8291, 0.9999, 0.0146], ["C", 0.6629, 0.1666, 0.0133], ["C", 0.8303, 0.4986, 0.0141], ["C", 0.9953, 0.833, 0.0142], ["C", 0.9967, 0.3331, 0.0151], ["Si", 0.1665, 0.6671, 0.0562], ["Si", 0.3321, 0.9998, 0.056], ["Si", 0.1659, 0.167, 0.057], ["Si", 0.3332, 0.5011, 0.0559], ["Si", 0.4997, 0.8336, 0.0558], ["Si", 0.4999, 0.3338, 0.0563], ["Si", 0.6662, 0.6666, 0.0558], ["Si", 0.8321, 0.9996, 0.0564], ["Si", 0.6658, 0.1663, 0.0561], ["Si", 0.8325, 0.4995, 0.0564], ["Si", 0.9989, 0.8329, 0.0564], ["Si", 0.9994, 0.333, 0.057], ["C", 0.1667, 0.5, 0.0704], ["C", 0.3333, 0.8333, 0.0704], ["C", 0.1667, 1.0, 0.0704], ["C", 0.3333, 0.3333, 0.0704], ["C", 0.5, 0.6667, 0.0704], ["C", 0.5, 0.1667, 0.0704], ["C", 0.6667, 0.5, 0.0704], ["C", 0.8333, 0.8333, 0.0704], ["C", 0.6667, 1.0, 0.0704], ["C", 0.8333, 0.3333, 0.0704], ["C", 0.0, 0.6667, 0.0704], ["C", 0.0, 0.1667, 0.0704], ["Si", 0.1667, 0.5, 0.1129], ["Si", 0.3333, 0.8333, 0.1129], ["Si", 0.1667, 1.0, 0.1129], ["Si", 0.3333, 0.3333, 0.1129], ["Si", 0.5, 0.6667, 0.1129], ["Si", 0.5, 0.1667, 0.1129], ["Si", 0.6667, 0.5, 0.1129], ["Si", 0.8333, 0.8333, 0.1129], ["Si", 0.6667, 1.0, 0.1129], ["Si", 0.8333, 0.3333, 0.1129], ["Si", 0.0, 0.6667, 0.1129], ["Si", 0.0, 0.1667, 0.1129], ["C", 0.1667, 0.6667, 0.127], ["C", 0.3333, 0.0, 0.127], ["C", 0.1667, 0.1667, 0.127], ["C", 0.3333, 0.5, 0.127], ["C", 0.5, 0.8333, 0.127], ["C", 0.5, 0.3333, 0.127], ["C", 0.6667, 0.6667, 0.127], ["C", 0.8333, 0.0, 0.127], ["C", 0.6667, 0.1667, 0.127], ["C", 0.8333, 0.5, 0.127], ["C", 0.0, 0.8333, 0.127], ["C", 0.0, 0.3333, 0.127], ["Si", 0.1667, 0.6667, 0.1693], ["Si", 0.3333, 0.0, 0.1693], ["Si", 0.1667, 0.1667, 0.1693], ["Si", 0.3333, 0.5, 0.1693], ["Si", 0.5, 0.8333, 0.1693], ["Si", 0.5, 0.3333, 0.1693], ["Si", 0.6667, 0.6667, 0.1693], ["Si", 0.8333, 0.0, 0.1693], ["Si", 0.6667, 0.1667, 0.1693], ["Si", 0.8333, 0.5, 0.1693], ["Si", 0.0, 0.8333, 0.1693], ["Si", 0.0, 0.3333, 0.1693], ["C", 1.0, 0.5, 0.1833], ["C", 0.1667, 0.8333, 0.1833], ["C", 0.0, 0.0, 0.1833], ["C", 0.1667, 0.3333, 0.1833], ["C", 0.3333, 0.6667, 0.1833], ["C", 0.3333, 0.1667, 0.1833], ["C", 0.5, 0.5, 0.1833], ["C", 0.6667, 0.8333, 0.1833], ["C", 0.5, 1.0, 0.1833], ["C", 0.6667, 0.3333, 0.1833], ["C", 0.8333, 0.6667, 0.1833], ["C", 0.8333, 0.1667, 0.1833], ["Si", 1.0, 0.5, 0.2257], ["Si", 0.1667, 0.8333, 0.2257], ["Si", 0.0, 0.0, 0.2257], ["Si", 0.1667, 0.3333, 0.2257], ["Si", 0.3333, 0.6667, 0.2257], ["Si", 0.3333, 0.1667, 0.2257], ["Si", 0.5, 0.5, 0.2257], ["Si", 0.6667, 0.8333, 0.2257], ["Si", 0.5, 1.0, 0.2257], ["Si", 0.6667, 0.3333, 0.2257], ["Si", 0.8333, 0.6667, 0.2257], ["Si", 0.8333, 0.1667, 0.2257], ["C", 0.1667, 0.6667, 0.2399], ["C", 0.3333, 0.0, 0.2399], ["C", 0.1667, 0.1667, 0.2399], ["C", 0.3333, 0.5, 0.2399], ["C", 0.5, 0.8333, 0.2399], ["C", 0.5, 0.3333, 0.2399], ["C", 0.6667, 0.6667, 0.2399], ["C", 0.8333, 0.0, 0.2399], ["C", 0.6667, 0.1667, 0.2399], ["C", 0.8333, 0.5, 0.2399], ["C", 0.0, 0.8333, 0.2399], ["C", 0.0, 0.3333, 0.2399], ["H", 0.1667, 0.6667, 0.2639], ["H", 0.3333, 0.0, 0.2639], ["H", 0.1667, 0.1667, 0.2639], ["H", 0.3333, 0.5, 0.2639], ["H", 0.5, 0.8333, 0.2639], ["H", 0.5, 0.3333, 0.2639], ["H", 0.6667, 0.6667, 0.2639], ["H", 0.8333, 0.0, 0.2639], ["H", 0.6667, 0.1667, 0.2639], ["H", 0.8333, 0.5, 0.2639], ["H", 0.0, 0.8333, 0.2639], ["H", 0.0, 0.3333, 0.2639], ["O", 0.1392, 0.0143, 0.8634], ["Mg", 0.3342, 0.9948, 0.6766], ["Mg", 0.6784, 0.0808, 0.8862], ["Mg", 0.2976, 0.0378, 0.7867], ["Mg", 0.0151, 0.3379, 0.6801], ["O", 0.5107, 0.0002, 0.6513], ["O", 0.225, 0.8886, 0.755], ["O", 0.8091, 0.5733, 0.9065], ["O", 0.7785, 0.277, 0.8639], ["O", 0.5427, 0.5483, 0.8061], ["O", 0.7165, 0.6865, 0.7567], ["Hf", 0.7856, 0.5399, 0.7489], ["O", 0.0464, 0.5091, 0.8417], ["O", 0.9793, 0.647, 0.724], ["Mg", 0.4766, 0.2882, 0.7225], ["Hf", 0.6069, 0.2252, 0.8344], ["Hf", 0.7972, 0.2215, 0.7617], ["O", 0.1775, 0.9995, 0.6994], ["O", 0.4745, 0.3293, 0.9125], ["Mg", 0.3467, 0.513, 0.7306], ["O", 0.32, 0.1849, 0.755], ["O", 0.6686, 0.8384, 0.9626], ["O", 0.2925, 0.4044, 0.7698], ["O", 0.3186, 0.1849, 0.9641], ["O", 0.9252, 0.8998, 0.9095], ["Hf", 0.6857, 0.6344, 0.6797], ["O", 0.0162, 0.4925, 0.6525], ["O", 0.3286, 0.6888, 0.9615], ["O", 0.9105, 0.6754, 0.7894], ["O", 0.1784, 0.5085, 0.7053], ["O", 0.3383, 0.6604, 0.6502], ["Mg", 0.1262, 0.9856, 0.9374], ["O", 0.9128, 0.4479, 0.7701], ["Hf", 0.1721, 0.4132, 0.861], ["O", 0.875, 0.1367, 0.9086], ["O", 0.6708, 0.8285, 0.6505], ["O", 0.8096, 0.8206, 0.7029], ["O", 0.9996, 0.0087, 0.9651], ["Mg", 0.8319, 0.9694, 0.9399], ["O", 0.5127, 0.6651, 0.6997], ["Hf", 0.313, 0.3474, 0.9347], ["O", 0.4904, 0.1112, 0.8685], ["Mg", 0.1643, 0.6599, 0.6755], ["Hf", 0.5113, 0.4952, 0.8488], ["Hf", 0.0604, 0.6222, 0.8023], ["O", 0.0148, 0.1699, 0.7005], ["O", 0.188, 0.4122, 0.9058], ["O", 0.4385, 0.2056, 0.8126], ["Mg", 0.5233, 0.7885, 0.8654], ["O", 0.965, 0.2154, 0.7816], ["O", 0.8344, 0.6486, 0.963], ["Mg", 0.8501, 0.9989, 0.6775], ["Mg", 0.4794, 0.1739, 0.9438], ["O", 0.8445, 0.1746, 0.9642], ["O", 0.6645, 0.4315, 0.8482], ["Hf", 0.4996, 0.8275, 0.6769], ["O", 0.3233, 0.0195, 0.9177], ["O", 0.8336, 0.295, 0.7161], ["O", 0.9491, 0.4461, 0.9083], ["O", 0.921, 0.6966, 0.8518], ["Hf", 0.6761, 0.8329, 0.7368], ["Mg", 0.0083, 0.0799, 0.8864], ["Hf", 0.3523, 0.8415, 0.9308], ["Mg", 0.815, 0.737, 0.8851], ["O", 0.1552, 0.3345, 0.9637], ["O", 0.3534, 0.5832, 0.8414], ["O", 0.9893, 0.9799, 0.75], ["O", 0.6153, 0.6703, 0.8723], ["O", 0.7177, 0.1763, 0.8042], ["O", 0.6532, 0.3331, 0.9625], ["Mg", 0.3431, 0.4943, 0.6721], ["Mg", 0.3707, 0.5891, 0.7915], ["O", 0.1825, 0.1648, 0.9126], ["O", 0.832, 0.6629, 0.6502], ["O", 0.3253, 0.1537, 0.6506], ["O", 0.7164, 0.0049, 0.7606], ["O", 0.1764, 0.3335, 0.6508], ["O", 0.1868, 0.827, 0.6512], ["Hf", 0.1789, 0.1706, 0.6805], ["O", 0.9971, 0.4872, 0.9641], ["O", 0.6767, 0.9784, 0.8487], ["O", 0.4878, 0.4903, 0.9618], ["O", 0.6673, 0.4904, 0.7097], ["Hf", 0.0435, 0.8915, 0.829], ["O", 0.3367, 0.8176, 0.7006], ["Mg", 0.3325, 0.7921, 0.7452], ["O", 0.1435, 0.8223, 0.9622], ["Hf", 0.9879, 0.6306, 0.9353], ["O", 0.6227, 0.3493, 0.7609], ["O", 0.4826, 0.0052, 0.9624], ["O", 0.8542, 0.9006, 0.8192], ["Hf", 0.9866, 0.3157, 0.9341], ["O", 0.5063, 0.8825, 0.9014], ["Hf", 0.8714, 0.4892, 0.8698], ["Mg", 0.4544, 0.35, 0.7824], ["O", 0.8338, 0.1662, 0.6529], ["O", 0.6675, 0.9804, 0.7002], ["O", 0.1605, 0.7238, 0.9098], ["Hf", 0.1305, 0.176, 0.7663], ["O", 0.4691, 0.7198, 0.7545], ["O", 0.1842, 0.8331, 0.8145], ["O", 0.5126, 0.5137, 0.6501], ["O", 0.1384, 0.0743, 0.802], ["Hf", 0.8445, 0.0863, 0.8217], ["Mg", 0.6556, 0.4946, 0.9393], ["Hf", 0.3306, 0.1448, 0.8831], ["O", 0.0122, 0.208, 0.8497], ["Hf", 0.6807, 0.1889, 0.6831], ["O", 0.5018, 0.141, 0.7026], ["Hf", 0.0633, 0.8664, 0.7307], ["Mg", 0.0552, 0.5147, 0.737], ["O", 0.0095, 0.0201, 0.6507], ["Mg", 0.7476, 0.7084, 0.7998], ["O", 0.2006, 0.6212, 0.7734], ["O", 0.3175, 0.3315, 0.8615], ["O", 0.3369, 0.3503, 0.7029], ["O", 0.6758, 0.3194, 0.6518]]}, "definitions": "The barrier for holes is the channel's valence edge less the insulator's, and that for electrons is the insulator's conduction edge less the channel's. By our own rule, the glass's valence edge passes over one filled level for every 20 anions, which in oxides usually puts it 0.2 to 0.7 eV under the highest, and with nitrogen can put it further. Its conduction edge passes over up to as many empty levels that are spread over fewer than ten atoms.", "run_times": ["r²SCAN and HSE06 on the channel's crystal (8 atoms): 8 s on 16 vCPUs (Intel Xeon).", "melt, quench and vibrations of the glass with PET-MAD, 6 runs (110 atoms): 1,648 to 2,528 s each on 4 vCPUs (AMD EPYC).", "r²SCAN relaxation of the glass in the DFT code, 6 runs (110 atoms): 123 to 495 s each on 16 vCPUs (AMD EPYC, Intel Xeon).", "levels of the glass in the DFT code, once with HSE06 and twice with dielectric-dependent PBE0, 6 runs (110 atoms): 381 to 506 s each on 16 vCPUs (AMD EPYC).", "melt and quench of the insulator on the channel with PET-MAD, 10 runs (285 atoms): 693 to 1,690 s each on 16 vCPUs (AMD EPYC, Intel Xeon).", "r²SCAN relaxation of the stack in the DFT code, 10 runs (381 atoms): 191 to 573 s each on 16 vCPUs (AMD EPYC, Intel Xeon)."]}